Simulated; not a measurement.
{"formula": "Li4Be3(PO4)3Cl", "space_group": "P-43n", "property": "large polarons", "method": {"name": "r²SCAN, by Fröhlich's model and Feynman's solution of it, from the band masses, the Born charges and the vibrations at Γ", "program": "dft", "known_error": "In our tests on six simple semiconductors and halides, the electrons' coupling lay within 20% of the value that follows from measurements in five (listed by Devreese, arXiv:cond-mat/0004497) and was half of it in CuCl (whose measured phonon we took from memory), and holes, edges of d or f bands and compounds of Pb, Bi or Po weren't tested."}, "notes": ["Masses are in electron masses, at the polar phonons' energy from each band edge, and α is the Fröhlich coupling. The model leaves out short-range forces, which can trap a carrier whatever its α.", "The remaining notes are on the crystal's structure and ground state.", "The gap in r²SCAN is typically 20 to 30% too narrow, by our tests."], "caution": "Some of these results are doubtful; see the notes after them.", "values": {"electron_frohlich_coupling": 2.03, "electron_polaron_binding_meV": 194, "electron_polaron_mass_m_e": 0.84, "hole_frohlich_coupling": 8.3, "hole_polaron_binding_meV": null, "hole_polaron_mass_m_e": null, "mean_longitudinal_polar_phonon_meV": 93}, "structure": {"cell": {"a": 8.013}, "sites": [["Li", "8e", 0.1745, 0.1745, 0.1745], ["Be", "6c", 0.25, 0.5, 0], ["P", "6d", 0.25, 0, 0.5], ["O", "24i", 0.085, 0.3649, 0.6434], ["Cl", "2a", 0, 0, 0]], "relaxed_in": "r²SCAN", "starting_structure": "a measured one from the Crystallography Open Database"}, "ground_state": {"method": "r²SCAN", "program": "dft", "energy_above_hull_meV_per_atom": 0, "magnetic_order": "none"}, "notes_on_the_results": {"notes": ["ε∞ is 2.41 and ε₀ is 5.03, and 1/ε∞ − 1/ε₀, as a mean over directions, is 0.216. The longitudinal polar modes that screen most lie between 51 and 143 meV.", "Electrons, at Γ: the conductivity mass is 0.57, and α uses ⟨√m⟩² = 0.57. Summed over the polar modes, α is 2.03, and with a mean phonon of 93 meV the length √(ħ/2mω) is 8.5 Å. The polaron is bound by 194 meV, and its mass is 0.84.", "Holes, at Γ: the conductivity mass is 8.5, and α uses ⟨√m⟩² = 9.5, over 3 bands. Summed over the polar modes, α is 8.30, and with a mean phonon of 93 meV the length √(ħ/2mω) is 2.1 Å. The polaron is bound by 951 meV, and its mass is 390. The bands' mixing, which is left out, would make the polaron heavier. By direction and band, the masses run from about 4.7 to 24 or more, so one mass stands for them only roughly. The polaron's binding and mass count as no value, since so strongly coupled a carrier may well trap itself and hop, which a large polaron's model doesn't describe."]}, "run_times": {"this_property": ["r²SCAN DFPT Γ-point phonons, permittivity and Born charges with their ground state (46 atoms, 3×3×3 k-mesh, further k-points of its own for the field's response): 65 s on 16 vCPUs (AMD EPYC).", "r²SCAN single point with band energies (46 atoms, 3×3×3 k-mesh, bands at 49 k-points): 30 s on 16 vCPUs (AMD EPYC).", "Together these used 25 vCPU-minutes."]}}